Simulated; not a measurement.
{"formula": "MnIrP", "space_group": "Pnma", "property": "plasma frequency and Fermi velocity", "method": {"name": "r²SCAN", "program": "The DFT code and BoltzTraP2 26.3.1", "known_error": "In our tests on 28 metals, its plasma frequencies missed the measured ones by 13% in the median and were mostly too high, most of all in the magnets Fe and FeSn, at 1.7 and 2.6 times the measured."}, "notes": ["BoltzTraP2 interpolated the bands from 216 irreducible k-points. The sums over the Fermi surface are at 300 K, without spin–orbit coupling. The plasma frequency is Drude's, unscreened. All electrons are taken to have one mean free path λ, which isn't calculated. Correlations that make electrons heavier are left out.", "These are the figures of the magnetic order that is given, and can change much with that order.", "The remaining notes are on the crystal's structure and ground state.", "r²SCAN can give a metal moments that are too large, or that the real one lacks, and can choose the wrong order.", "r²SCAN's large moments on Mn made several metals' volumes over 5% too large in our tests."], "values": {"plasma_frequency_eV": 3.21, "rms_fermi_velocity_1e5_m_per_s": 3.65, "resistivity_times_mean_free_path_1e-16_ohm_m2": 19.2, "lowest_plasma_frequency_eV": 2.85, "highest_plasma_frequency_eV": 3.42, "resistivity_times_mean_free_path_along_best_axis_1e-16_ohm_m2": 16.9, "resistivity_times_mean_free_path_along_worst_axis_1e-16_ohm_m2": 25.3, "spin_polarisation_of_current_percent": 40}, "structure": {"cell": {"a": 6.274, "b": 3.756, "c": 6.993}, "sites": [["Mn", "4c", 0.0287, 0.25, 0.1667], ["Ir", "4c", 0.1516, 0.25, 0.5643], ["P", "4c", 0.2639, 0.25, 0.8777]], "relaxed_in": "r²SCAN", "starting_structure": "a calculated one from the Open Quantum Materials Database"}, "ground_state": {"method": "r²SCAN", "program": "dft", "energy_above_hull_meV_per_atom": 15, "magnetic_order": "ferromagnetic"}, "notes_on_the_results": {"notes": ["The plasma frequency is 3.42 eV along a, 3.32 along b and 2.85 along c, with a root mean square of 3.21.", "The resistivity times λ is 16.9 × 10⁻¹⁶ Ω m² along b, 17.3 along a and 25.3 along c, with a harmonic mean of 19.2.", "The mean plasma frequency is 2.69 eV for the majority spin and 1.76 eV for the minority spin, which add in squares. In these sums the two spins have 0.20 and 0.21 states per eV and atom, with root-mean-square velocities of 4.37 and 2.79 × 10⁵ m/s. With one relaxation time, the current's spin polarisation is 40%, in favour of the majority spin."]}, "run_times": {"this_property": ["r²SCAN single point with band energies, 3 runs (12 atoms, 540 k-points, spin-polarised): from 18 s (bands at 216 k-points) to 36 s (bands at 320 k-points) on 16 vCPUs (AMD EPYC), summing to 73 s.", "BoltzTraP2, band interpolation and Boltzmann transport, 2 runs (12 atoms, 9 bands): 4 s (90 irreducible k-points) and 4 s (216 irreducible k-points) on 4 vCPUs (AMD EPYC).", "Together these used 20 vCPU-minutes."]}}